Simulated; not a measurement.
{"step": "Rh(MeCp)(chd)* → Rh(cyclo[C(CH2)CHCHCHCH])(chd)* + H*", "abbreviations": {"MeCp": "methylcyclopentadienyl, C6H7", "chd": "1,3-cyclohexadiene, C6H8"}, "face": "Rh(211)", "about": "Part of a network of reactions for the thermal atomic layer deposition of Rh on itself. The slab was cut from the crystal at rev-vdW-DF2's lattice (a = 3.811 Å), and is 8.4 Å thick, with its lowest 50% of atoms held. It has (111) terraces three atoms wide, between (100) steps. In rev-vdW-DF2's tests of this slab with Cl, CO and an adatom, a finer k-mesh than the energies' moved an energy of adsorption by up to 0.02 eV (1.3%), a wider cell (where the site was the same) by 0.006 eV (0.4%), and more held layers by 0.03 eV (1.7%), where the percentages are of those energies' mean size. The clean slab has no moment in rev-vdW-DF2, but r²SCAN+rVV10 has a magnetic state that is 2 meV an atom lower, which isn't used.", "method": "Plane-wave PAW DFT in our DFT code. rev-vdW-DF2 made the structures and vibrations, from starts that learned potentials proposed, and r²SCAN+rVV10, optB88-vdW and RPBE are single points on those structures. optB88-vdW is close kin to rev-vdW-DF2, so their agreement shows little, and RPBE has no dispersion, so it binds large fragments too weakly. A star marks what is adsorbed. Each fragment is alone in its cell on a clean face, where a film that grows is crowded and rough. Energies are electronic, with no zero-point energy unless they say so. The slab is Rh120, with its lowest 60 atoms held, in a cell of 1.78 nm² by 27.5 Å, with a dipole correction. Its k-mesh is 2×2 shifted for structures and 2×2 shifted for energies, which are extrapolated from a Gaussian smearing of 0.2 eV. Each energy had a search for lower electronic states. rev-vdW-DF2's also tested for a magnet, and the other methods have spin only where it found one. Wavenumbers are with the slab held still, so by the reduced mass the stretch of a bond to one of its atoms is too low, by up to about half where that atom is much the lighter. Reactants and products are each at their lowest found, and apart, from runs that aren't among those timed here. For a metal complex that any cycle doses, a whole silane, H2, O2, O3 and N2O, that is only among the forms in which it lands from the gas. Free molecules and solids were relaxed in rev-vdW-DF2 too, in cells and meshes of their own, and each method has one cutoff for them and the slab. Atoms count as bonded within 1.22 times the sum of their covalent radii plus 0.1 Å, and hollows of different stacking aren't told apart.", "search": "The learned potential PET-MAD began 18 scans and 40 guesses with the bonds half made, and refined the lowest, which it also tried at 24 other places. Another learned potential climbed from 32 copies of the lowest tops. DFT tried 2 of the lowest paths, and a lower one may exist. Moves between sites and conformers are taken to be faster than the step. One calculator jumped between all these structures, which is the likely cause of any warning on its trajectory's energy.", "known_errors": ["Against 15 barriers of small molecules on Ru, Rh, Ir and NiAl, derived from measurements (three are those of functionals that match molecular beams, one of them RPBE), the mean absolute error was 0.41 eV (46% of the mean size) in rev-vdW-DF2, 0.50 (55%) in r²SCAN+rVV10, 0.35 (39%) in optB88-vdW and 0.16 (18%) in RPBE. On average rev-vdW-DF2 put the 7 from the gas 0.56 eV (77%) too low, the 5 splittings on the surface 0.29 eV (31%) too low and the 3 recombinations 0.28 eV (22%) too high. In rev-vdW-DF2, 29 differences between them of over 0.2 eV (0.87 on average) were 58% off, and 86% had the right sign. So rev-vdW-DF2 missed our pass mark (0.2 eV and 25%, with differences under 50% off and 85% right in sign). RPBE met it. Trends between faces are barely tested. No measured case had a halogen, a precursor or a large ligand, or was on Mo or a silicide.", "In all 26 whole reactions that were checked against tabulated enthalpies (of metal halides, carbonyls and RuO₄), all four methods put the way from the gaseous precursor to the film too far uphill, by a mean 1.6 to 1.9 eV a molecule (47% to 57% of the mean size). Their spread doesn't show this error, and how it's shared among the steps is unknown.", "A random 162 steps were searched again on PET-MAD alone, about three times as hard and from another seed. In rev-vdW-DF2 its top was over 0.1 eV lower (about 14% of a typical barrier) in 24, and that much higher in 11. Only 10 of the lower ones were converged saddles that lead to the products, and those were at most 0.5 eV lower.", "As a test of the program alone, VASP made r²SCAN+rVV10 single points on the same structures for 1099 steps of smaller fragments without spin. Its barriers differed from our DFT code's by a mean 0.004 eV (0.6% of their mean size), and by at most 0.03."], "outcome": "The top is a saddle that was converged on DFT's forces, with a negative curvature along its mode. DFT relaxations from its two sides gave the structures before and after it. Those could stop at 0.05 eV/Å, so either may be a shelf and no true minimum.", "top_above_the_reactants_eV": {"rev-vdW-DF2": 0.62, "r²SCAN+rVV10": 0.69, "optB88-vdW": 0.71, "RPBE": 0.48, "range": "0.23 eV, 37% of their mean size (0.09 eV without RPBE)"}, "top_above_the_free_molecule_eV": {"rev-vdW-DF2": -2.69, "r²SCAN+rVV10": -3.27, "optB88-vdW": -2.52, "RPBE": 0.51, "range": "3.78 eV, 168% of their mean size (0.75 eV without RPBE)", "signs": "differ, but only by RPBE's"}, "reaction_energy_eV": {"rev-vdW-DF2": -1.45, "r²SCAN+rVV10": -1.53, "optB88-vdW": -1.38, "RPBE": -1.63, "range": "0.25 eV, 17% of their mean size (0.15 eV without RPBE)", "signs": "agree"}, "rates": {"about": "By transition-state theory, at kT/h over the highest in free energy of the top and the two sides, with no tunnelling, diffusion or count of equivalent paths. Where two fragments meet, a constant is per site, and is to be multiplied by both coverages. The adsorbate's atoms vibrate harmonically on a rigid slab, with imaginary modes and those under 50 cm⁻¹ raised to that, which understates the entropy of what is loosely bound.", "°C": [200, 300, 400], "forward": {"rev-vdW-DF2_zero_point_change_to_the_top_eV": -0.12, "rev-vdW-DF2_prefactor_over_the_top_at_300_°C_per_s": "6.8e+12", "log10_rate_constant_per_s": {"rev-vdW-DF2": [7.4, 8.4, 9.1], "r²SCAN+rVV10": [6.7, 7.8, 8.6], "optB88-vdW": [6.5, 7.6, 8.4], "RPBE": [8.9, 9.6, 10.1], "range": [2.4, 2.0, 1.7], "range_without_RPBE": [0.9, 0.8, 0.7]}}, "backward": {"rev-vdW-DF2_zero_point_change_to_the_top_eV": 0.01, "rev-vdW-DF2_prefactor_over_the_top_at_300_°C_per_s": "1.5e+13", "log10_rate_constant_per_s": {"rev-vdW-DF2": [-9.1, -5.2, -2.4], "r²SCAN+rVV10": [-10.7, -6.5, -3.5], "optB88-vdW": [-9.3, -5.4, -2.6], "RPBE": [-9.6, -5.6, -2.7], "range": [1.6, 1.3, 1.1], "range_without_RPBE": [1.6, 1.3, 1.1]}}, "from_the_gas": {"about": "Of an ideal gas that is trapped at every collision, and then either leaves or takes this step, on 15 sites a nm².", "collisions_per_site_and_s_at_10_Pa": [5000.0, 4500.0, 4200.0], "log10_chance_per_collision": {"rev-vdW-DF2": [0.0, 0.0, 0.0], "r²SCAN+rVV10": [0.0, 0.0, 0.0], "optB88-vdW": [0.0, 0.0, 0.0], "RPBE": [-10.0, -9.3, -8.8], "range": [10.0, 9.3, 8.8], "range_without_RPBE": [0.0, 0.0, 0.0]}}}, "in_rev-vdW-DF2": {"apart": {"Rh(MeCp)(chd)*": "Rh to 5 Rh; C to 1 Rh (×5)", "Rh(cyclo[C(CH2)CHCHCHCH])(chd)*": "Rh to 5 Rh; C to 1 Rh (×9)", "H*": "H to 2 Rh"}, "along_the_path": {"before": {"eV_against_the_top_on_the_structures_mesh": -0.46, "parting_C2–H4_Å": 1.1, "bonded": "Rh to 5 Rh; C to 1 Rh (×4)"}, "top": {"eV_against_the_top_on_the_structures_mesh": 0.0, "parting_C2–H4_Å": 1.52, "bonded": "Rh to 5 Rh; C to 1 Rh (×5); H to 2 Rh"}, "after": {"eV_against_the_top_on_the_structures_mesh": -0.38, "parting_C2–H4_Å": 2.33, "bonded": "Rh to 5 Rh; C to 1 Rh (×5); H to 3 Rh"}}, "at_the_top": {"bonds_to_the_slab_Å": {"Rh1–Rh(s)": [2.69, 2.74, 2.75, 2.79, 2.81], "C2–Rh(s)": [2.24], "H4–Rh(s)": [1.76, 1.95], "C6–Rh(s)": [2.07], "C7–Rh(s)": [2.19], "C11–Rh(s)": [2.12], "C13–Rh(s)": [2.22]}, "own_bonds_Å": {"C2–C6": 1.45, "C6–C7": 1.47, "Rh1–C9": 2.17, "C7–C9": 1.48, "C9–C11": 1.5, "C6–C13": 1.48, "C11–C13": 1.48, "Rh1–C15": 2.18, "Rh1–C17": 2.18, "C15–C17": 1.43, "Rh1–C19": 2.3, "C17–C19": 1.42, "C19–C21": 1.51, "C21–C24": 1.54, "Rh1–C27": 2.32, "C15–C27": 1.41, "C24–C27": 1.51}, "bader_charge_e": -0.05, "bader_charges_e": {"Rh1": 0.27, "C2": -0.09, "C6": -0.07, "C7": -0.09, "C9": -0.08, "C11": -0.09, "C13": -0.09, "C15": -0.09, "C17": -0.1, "C19": -0.07, "C21": 0.05, "C24": 0.05, "C27": -0.07}, "work_function_eV": {"clean": 5.14, "with_it": 4.08}, "d_band_centre_of_the_bonded_atoms_when_clean_eV": -1.75, "largest_move_of_a_slab_atom_Å": 0.2, "wavenumbers_cm-1": "820i 62 70 79 107 116 124 140 162 201 206 224 236 287 303 319 351 399 401 412 494 524 528 544 565 578 685 733 751 762 773 794 805 818 830 852 866 881 890 893 924 951 954 964 983 990 1016 1033 1037 1054 1098 1114 1150 1152 1193 1211 1217 1244 1249 1268 1289 1313 1344 1380 1403 1410 1419 1420 1450 1456 2871 2908 2916 2920 2927 2937 2946 2960 2987 2992 3000 3054 3071 3084", "structure_Å": "Rh1 0.00 0.00 1.00; C2 -2.89 4.42 2.12; H3 -3.56 3.92 2.84; H4 -3.96 4.83 1.11; H5 -2.66 5.46 2.38; C6 -1.80 3.64 1.57; C7 -1.58 2.21 1.84; H8 -2.16 1.75 2.65; C9 -0.11 2.00 1.83; H10 0.33 1.77 2.80; C11 0.53 3.23 1.25; H12 1.39 3.60 1.83; C13 -0.56 4.21 1.01; H14 -0.36 5.27 1.24; C15 1.07 -1.64 1.96; H16 1.57 -2.39 1.33; C17 -0.33 -1.75 2.26; H18 -0.91 -2.62 1.89; C19 -0.89 -0.69 3.01; H20 -1.98 -0.66 3.09; C21 -0.12 -0.08 4.15; H22 -0.29 -0.71 5.04; H23 -0.55 0.90 4.41; C24 1.38 0.03 3.84; H25 1.97 -0.55 4.57; H26 1.74 1.07 3.95; C27 1.72 -0.49 2.47; H28 2.74 -0.31 2.12; Rh(s) -0.32 1.48 -1.36; Rh(s) 0.21 -1.16 -1.41; Rh(s) 2.09 0.62 -0.67; Rh(s) -2.43 1.10 0.15; Rh(s) -2.02 -1.59 0.00; Rh(s) -3.19 3.69 0.03; Rh(s) -3.69 6.42 0.00; Rh(s) 1.54 3.23 -0.62; Rh(s) -0.87 4.17 -1.19"}}, "notes": ["Whatever has over nine atoms other than H is in a wider cell than the rest. Each energy is taken against its own cell's clean slab."], "doubts": ["Some of these results are doubtful; see the notes after them."], "notes_on_the_results": {"doubts": ["Rh(MeCp)(chd)* has a ring that lies on the slab, and holds its Rh by only one carbon, so it's well on the way to splitting.", "Rh(cyclo[C(CH2)CHCHCHCH])(chd)* has a ring that lies on the slab, and holds its Rh by only one carbon, so it's well on the way to splitting."]}, "run_times": ["a search for a fragment's poses with the learned potential PET-MAD (148 atoms): 2,821 s on 16 vCPUs (AMD EPYC).", "a search for a step's saddles with the learned potential PET-MAD (148 atoms): 1,296 s on 16 vCPUs (Intel Xeon).", "rev-vdW-DF2 search for a saddle and its ends in our DFT code, with the learned potential PET-MAD choosing the steps (148 atoms): 4,740 s on 16 vCPUs (Intel Xeon).", "rev-vdW-DF2 relaxation of a slab in our DFT code (120 atoms): 124 s on 16 vCPUs (AMD EPYC).", "rev-vdW-DF2 single point on a slab in our DFT code, with a search for lower electronic states, 3 runs (120 to 148 atoms): 92 to 717 s each on 16 vCPUs (AMD EPYC).", "r²SCAN+rVV10 single point on a slab in our DFT code, with a search for lower electronic states, 2 runs (120 to 148 atoms): 231 to 484 s each on 16 vCPUs (AMD EPYC).", "optB88-vdW single point on a slab in our DFT code, with a search for lower electronic states, 2 runs (120 to 148 atoms): 150 to 215 s each on 16 vCPUs (AMD EPYC, Intel Xeon).", "RPBE single point on a slab in our DFT code, with a search for lower electronic states, 2 runs (120 to 148 atoms): 76 to 176 s each on 16 vCPUs (AMD EPYC, Intel Xeon).", "searches for saddles and their ends with a learned potential, and not DFT (148 atoms): 42 s on one shared H100.", "rev-vdW-DF2 force constants of an adsorbate by finite differences in our DFT code, 5 runs (148 atoms): 1,775 to 7,338 s each on 16 vCPUs (AMD EPYC, Intel Xeon)."]}